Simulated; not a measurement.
{"formula": "AuSbF6", "space_group": "P-1", "property": "Mössbauer parameters", "of": {"nucleus": "197Au"}, "method": {"name": "r²SCAN", "program": "dft", "known_error": "Those of linear gold(I) were 11 to 38% too small, and those of square-planar gold(III) up to 1.9 mm/s off, most of all where the measured one is near zero."}, "notes": ["Spin–orbit coupling is left out, which can move the gradients at and beside Au and Sb. In our tests it moved some heavy elements' by next to nothing, and Bi's in Bi₂Se₃ by over half.", "Where the asymmetry is near 1, the signs and Vzz's axis say little.", "The line was fitted to shifts from −1.47 to +2.45 mm/s, so one outside that range may be further off.", "The remaining notes are on the crystal's structure and ground state.", "In our tests on compounds of Rh, Ir, Pd, Pt or Au with oxygen or a halogen, the gap in r²SCAN was typically 30 to 50% narrower than HSE06's, which may itself be too wide.", "With spin–orbit coupling a gap in r²SCAN is usually too narrow, so it needn't be nearer the real one than the gap without."], "caution": "The crystal's structure or ground state is in some doubt; see the notes after the results.", "values": {"sites": {"Au": {"isomer_shift_mm_per_s": null, "quadrupole_splitting_mm_per_s": -1.21, "Vzz_1e21_V_per_m2": -10.3, "asymmetry": 0.85, "Vzz_axis": "towards a neighbouring F"}}}, "structure": {"cell": {"a": 5.045, "b": 4.987, "c": 6.756, "alpha": 60.6, "beta": 76.05, "gamma": 62.41}, "sites": [["Au", "1a", 0, 0, 0], ["Sb", "1f", 0.5, 0, 0.5], ["F", "2i", 0.2156, 0.1073, 0.3084], ["F", "2i", 0.1811, 0.2103, 0.6747], ["F", "2i", 0.5232, 0.4157, 0.3031]], "relaxed_in": "r²SCAN", "starting_structure": "a calculated one, made by putting other elements into a structure from the Materials Project or the Crystallography Open Database and relaxing it with the learned potential PET-OMat"}, "ground_state": {"method": "r²SCAN", "program": "dft", "energy_above_hull_meV_per_atom": 50, "magnetic_order": "none"}, "notes_on_the_results": {"notes": ["The parameters are for atoms at rest. Velocities are for the γ ray of 77.3 keV. The splitting has the sign of eQVzz, for the ground level's tabulated quadrupole moment Q of +547 mb (Stone, IAEA, INDC(NDS)-0833, 2021).", "At Au the isomer shift comes out as −6.24 mm/s.", "By Löwdin's projections in the DFT code, Au's d orbitals hold 9.74 electrons, and dxy + dx²−y² − (dxz + dyz)/2 − dz² is +0.25, with z along the axis of Vzz. These counts move charge from anions to cations, so they compare only between sites with like neighbours, and to about 0.03 electron. A positive imbalance makes Vzz more positive, but uneven p orbitals, which aren't counted, often outweigh it.", "The isomer shift is against a source in Pt, from the density at the nucleus by a straight line that is fitted to the measured shifts of 12 sites. It misses those by nearly a fifth of their range, so the shift isn't given as a value.", "The remaining notes are on the crystal's structure and ground state.", "The crystal's relaxation moved far from the starting structure."]}, "run_times": {"this_property": ["r²SCAN single point with electric field gradients (8 atoms, 320 k-points): 17 s on 4 vCPUs (Intel Xeon).", "r²SCAN single point (8 atoms, 320 k-points): 8 s on 16 vCPUs (AMD EPYC).", "Together these used 3.3 vCPU-minutes."]}}